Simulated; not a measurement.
{"formula": "Rb3NaCe2Se6", "space_group": "C2/m", "property": "refractive index and optical absorption", "method": {"name": "r²SCAN+rVV10 by independent particles, moved to HSE06's gap, without excitons, local fields, phonons or spin–orbit coupling", "program": "dft", "known_error": "In our tests on 54 crystals with direct gaps over 1.2 eV, it missed the refractive index measured below the gap by 3% on average, while Abbe numbers were about a quarter too high, and absorption near the edge was often only half the measured."}, "notes": ["r²SCAN+rVV10 misplaces the f levels of Ce, so the transitions from or to them are unreliable.", "The onsets share the error of HSE06's gap. In our three tests on gaps that end in an empty f level, HSE06 without spin–orbit coupling lay 0 to 1.1 eV above the measured optical gap.", "Coordinates of k are in the reciprocal axes of the conventional cell.", "The remaining notes are on the crystal's structure and ground state.", "r²SCAN leaves the 4f electron of trivalent Ce at the Fermi level, which can make an insulator a metal. A partly filled 4f shell has several states in r²SCAN, and a calculation can end in one that is up to 0.1 eV per atom above the lowest.", "The gap in r²SCAN+rVV10 is typically 20 to 30% too narrow, by our tests."], "caution": "Some of these results are doubtful; see the notes after them.", "values": {"refractive_index_at_long_wavelengths": 2.37, "electronic_permittivity": 5.61, "refractive_index_at_589_nm": 2.99, "refractive_index_at_589_nm_by_polarisation": {"perpendicular to the ab plane": 2.54, "along a": 3.18, "along b": 3.19}, "birefringence_at_long_wavelengths": 0.205, "birefringence_at_589_nm": 0.655, "abbe_number": null, "onset_of_direct_absorption_at_1_per_μm_eV": 2.16, "onset_above_band_gap_eV": 0.12, "onset_of_direct_absorption_at_10_per_μm_eV": 2.24, "direct_absorption_at_589_nm_per_μm": 0.12, "efficiency_of_an_ideal_solar_cell_0.5_μm_thick_by_direct_absorption_percent": 18.5}, "structure": {"cell": {"a": 7.465, "b": 12.918, "c": 8.202, "beta": 107.47}, "sites": [["Rb", "2a", 0, 0, 0], ["Rb", "4g", 0, 0.343, 0], ["Na", "2d", 0, 0.5, 0.5], ["Ce", "4h", 0, 0.1675, 0.5], ["Se", "4i", 0.2114, 0, 0.6949], ["Se", "8j", 0.2448, 0.322, 0.7006]], "relaxed_in": "r²SCAN+rVV10", "starting_structure": "a calculated one from the Alexandria database"}, "ground_state": {"method": "r²SCAN+rVV10", "program": "dft", "energy_above_hull_meV_per_atom": 0, "magnetic_order": "none"}, "notes_on_the_results": {"notes": ["Every transition is moved up by 0.81 eV, which makes the least direct gap 2.09 eV, as in HSE06. The band gap in HSE06 is 2.04 eV, and without phonons nothing is absorbed between the two.", "The transition across r²SCAN+rVV10's least direct gap, at the zone-boundary point k = (0.5, 0.5, 0), is forbidden or nearly so: its Kane energy 2|p|²/m is under 0.01 eV. The first transition at that point whose mean Kane energy is 1 eV or more lies 2.83 eV higher.", "The polarisations' onsets lie close together: their spread, from where one reaches 1 per μm to where all do, is 0.07 eV.", "Up to 9 eV, the mean ε₂, smoothed by 0.1 eV, has peaks of 5.4 at 2.4 eV, 4.0 at 4.1 eV, 4.3 at 5.0 eV and 5.9 at 7.8 eV.", "Light of 589 nm lies above the direct gap, so the index there is the real part of a complex one, which we haven't tested and which can change fast with the wavelength. The mean index doesn't rise from 656 nm to 486, where it is 2.71 and 2.60, so it has no Abbe number.", "Sunlight (AM1.5G) offers 13.7 mA/cm² above the band gap of 2.04 eV, of which a film 500 nm thick on a mirror, with no reflection at its front, absorbs 11.5. With only the radiative loss of a perfect absorber with that gap, a film's efficiency would be 18.5%.", "Spin–orbit coupling, which is left out, narrows the band gap by 0.10 eV, and may move the onsets by as much.", "The remaining notes are on the crystal's structure and ground state.", "Its Ce comes out tetravalent, with no moment, which is doubtful in a compound without N, O, F or Cl: in our tests Ce was trivalent in all 30 such compounds that had a gap and a measured structure, though most of their formulas ask for that. So the real crystal, if it exists, may have moments on Ce, and then a narrower gap or none, whatever the method's usual error."]}, "run_times": {"this_property": ["HSE06 single point with band energies (12 atoms, 45 k-points, bands at 6 k-points): 9.1 min on 16 vCPUs (Intel Xeon).", "r²SCAN+rVV10 single point with independent-particle optics (12 atoms, 48 k-points, 168 bands, k·p interpolation between the k-points): 2.6 min on 4 vCPUs (Intel Xeon).", "r²SCAN+rVV10 single point with independent-particle optics (12 atoms, 48 k-points, 1 k-point for the optics, 44 empty bands): 2.6 min on 4 vCPUs (Intel Xeon).", "Together these used 2.8 vCPU-hours."]}}